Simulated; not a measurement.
{"formula": "Ba2Ag3Al4Ge", "space_group": "P-4m2", "property": "electric field gradients and quadrupole couplings", "method": {"name": "r²SCAN", "program": "dft", "known_error": "In our tests on 74 crystals, 83 quadrupole couplings of various elements lay typically 10% from the measured ones, and within 25% four times in five, though small ones can be far off."}, "notes": ["The gradients are for atoms at rest. Vzz is the tensor's principal value of largest size. A coupling is the size of eQVzz/h, for the isotope's tabulated quadrupole moment Q (Stone, IAEA, INDC(NDS)-0833, 2021). A site's number counts its element's sites in the structure's order."], "caution": "Some of these results are doubtful; see the notes after them.", "structure": {"cell": {"a": 4.584, "c": 11.137}, "sites": [["Ba", "2g", 0, 0.5, 0.2469], ["Ag", "1a", 0, 0, 0], ["Ag", "2g", 0, 0.5, 0.6276], ["Al", "1c", 0.5, 0.5, 0.5], ["Al", "1d", 0, 0, 0.5], ["Al", "2g", 0, 0.5, 0.8734], ["Ge", "1b", 0.5, 0.5, 0]], "relaxed_in": "r²SCAN", "starting_structure": "a calculated one from the Alexandria database"}, "values": {"sites": {"Ba": {"Vzz_1e21_V_per_m2": -4.23, "asymmetry": 0.67, "isotope": "137Ba", "quadrupole_coupling_size_MHz": 24.2, "highest_NQR_line_MHz": 13.0}, "Ag1": {"Vzz_1e21_V_per_m2": -5.02, "asymmetry": 0.0}, "Ag2": {"Vzz_1e21_V_per_m2": -1.65, "asymmetry": 0.42}, "Al1": {"Vzz_1e21_V_per_m2": -1.18, "asymmetry": 0.0, "Vzz_axis": "along c", "isotope": "27Al", "quadrupole_coupling_size_MHz": 4.18, "highest_NQR_line_MHz": 1.26}, "Al2": {"Vzz_1e21_V_per_m2": -0.6, "asymmetry": 0.0, "Vzz_axis": "along c", "isotope": "27Al", "quadrupole_coupling_size_MHz": 2.14, "highest_NQR_line_MHz": 0.641}, "Al3": {"Vzz_1e21_V_per_m2": 0.79, "asymmetry": 0.13, "Vzz_axis": "at right angles to c", "isotope": "27Al", "quadrupole_coupling_size_MHz": 2.8, "highest_NQR_line_MHz": 0.838}, "Ge": {"Vzz_1e21_V_per_m2": -9.21, "asymmetry": 0.0, "isotope": "73Ge", "quadrupole_coupling_size_MHz": 43.7, "highest_NQR_line_MHz": 7.28}}}, "ground_state": {"method": "r²SCAN", "program": "dft", "energy_above_hull_meV_per_atom": 111, "magnetic_order": "none"}, "notes_on_the_results": {"notes": ["By Löwdin's projections, Al1's p orbital along the axis of Vzz holds 0.83 electrons, and the two across it 0.73 each on average; Al2's p orbital along the axis of Vzz holds 0.80 electrons, and the two across it 0.74 each on average; Al3's p orbital along the axis of Vzz holds 0.63 electrons, and the two across it 0.78 each on average. These counts move charge from anions to cations, so they compare only between sites with like neighbours, and to about 0.03 electron. In our tests an imbalance of under 0.2 electron followed the gradient poorly.", "At Ba, Ag1, Ag2 and Ge, a coarser mesh of k-points may change the gradient by up to a quarter, or by 0.04 × 10²¹ V/m² where it is small."]}, "run_times": {"this_property": ["r²SCAN single point with electric field gradients (10 atoms, 1,620 k-points): 18 s on 16 vCPUs (AMD EPYC).", "r²SCAN single point with electric field gradients (10 atoms, 784 k-points): 49 s on 4 vCPUs (Intel Xeon).", "r²SCAN single point (10 atoms, 384 k-points): 53 s on 4 vCPUs (Intel Xeon).", "Together these used 12 vCPU-minutes."]}}